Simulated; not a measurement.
{"formula": "C8H8Cl2CuN4O8", "space_group": "C2/c", "property": "refractive index and optical absorption", "method": {"name": "r²SCAN+rVV10 by independent particles, moved to HSE06's gap, without excitons, local fields, phonons or spin–orbit coupling", "program": "dft", "known_error": "We have no test on magnets, and in our tests on 54 other crystals with direct gaps over 1.2 eV, it missed the refractive index measured below the gap by 3% on average."}, "notes": ["The onsets share the error of HSE06's gap. In our tests on nine magnetic oxides of copper, HSE06's gap was always wider than the measured one, by 1.4 eV on average.", "Coordinates of k are in the reciprocal axes of the conventional cell.", "The remaining notes are on the crystal's structure and ground state.", "Without a U, the gap in r²SCAN+rVV10 of a compound with moments on an open d shell can be several times too narrow.", "r²SCAN+rVV10 can choose the wrong magnetic order, or give one to a crystal that really has none."], "caution": "Some of these results are doubtful; see the notes after them.", "values": {"refractive_index_at_long_wavelengths": 1.71, "electronic_permittivity": 2.93, "refractive_index_at_589_nm": 1.74, "refractive_index_at_589_nm_by_polarisation": {"at 40° from c": 1.68, "along b": 1.73, "at 32° from a": 1.81}, "birefringence_at_long_wavelengths": 0.117, "birefringence_at_589_nm": 0.125, "abbe_number": 32, "onset_of_direct_absorption_at_1_per_μm_eV": 3.91, "onset_above_band_gap_eV": 0.02, "onset_of_direct_absorption_at_10_per_μm_eV": 3.91, "direct_absorption_at_589_nm_per_μm": 0, "efficiency_of_an_ideal_solar_cell_0.5_μm_thick_by_direct_absorption_percent": 0.1}, "structure": {"cell": {"a": 13.728, "b": 9.62, "c": 9.766, "beta": 97.97}, "sites": [["Cu", "4e", 0, 0.2501, 0.25], ["C", "8f", 0.0728, 0.0117, 0.4225], ["C", "8f", 0.0764, 0.0858, 0.0276], ["C", "8f", 0.0773, 0.4803, 0.4324], ["C", "8f", 0.0793, 0.4209, 0.0361], ["O", "8f", 0.1571, 0.2274, 0.615], ["O", "8f", 0.1735, 0.2601, 0.2942], ["O", "8f", 0.2061, 0.2452, 0.8567], ["O", "8f", 0.2258, 0.4377, 0.7127], ["N", "8f", 0.0021, 0.4009, 0.1033], ["N", "8f", 0.0036, 0.0981, 0.1045], ["H", "8f", 0.1328, 0.0199, 0.3618], ["H", "8f", 0.1397, 0.1528, 0.0489], ["H", "8f", 0.1403, 0.4646, 0.3791], ["H", "8f", 0.1452, 0.3612, 0.0661], ["Cl", "8f", 0.2272, 0.2873, 0.7216]], "relaxed_in": "r²SCAN+rVV10", "starting_structure": "a measured one, of the deuterated compound, from the Crystallography Open Database"}, "ground_state": {"method": "r²SCAN+rVV10", "program": "dft", "energy_above_hull_meV_per_atom": 748, "magnetic_order": "antiferromagnetic"}, "notes_on_the_results": {"notes": ["Every transition is moved up by 2.19 eV, which makes the least direct gap 3.91 eV, as in HSE06. The band gap in HSE06 is 3.88 eV, and without phonons nothing is absorbed between the two. The calculated cell is nearly 2 copies of a smaller one, whose bands it folds together, so the least direct gap here may be an indirect gap of that smaller cell.", "The transition across r²SCAN+rVV10's least direct gap, at the zone-boundary point k = (0.5, 0.5, −0.5) in this cell's folded zone, is forbidden or nearly so: its Kane energy 2|p|²/m is under 0.01 eV. The first transition at that point whose mean Kane energy is 1 eV or more lies 1.89 eV higher. But absorption is strong just above that gap, so the transition across the least direct gap doesn't describe the edge.", "Some polarisation reaches 1 per μm at 3.91 eV, and each has done so by 5.04 eV. But they don't all reach it at once until 5.35 eV.", "Up to 11 eV, the mean ε₂, smoothed by 0.1 eV, has peaks of 1.9 at 5.9 eV, 4.3 at 6.5 eV and 2.6 at 7.8 eV.", "The shift exceeds the gap that it corrects, so the strength of the absorption near the edge is uncertain. Where that absorption is strong, the index is uncertain too, even at long wavelengths. In a magnet one shift for all transitions is crude, and those within an ion's own shell, which colour many such crystals, are missing. Local fields would lower the index and the absorption most for light polarised perpendicular to its layers. In our tests on four layered semiconductors, that index less the one within the layers was 0.2 to 0.6 too high, so a large birefringence may be half the real one, and a small one many times too small or of the wrong sign."]}, "run_times": {"this_property": ["HSE06 single point with band energies (62 atoms, 18 k-points, bands at 6 k-points, spin-polarised): 2.1 min on 32 vCPUs (AMD EPYC).", "r²SCAN+rVV10 single point with independent-particle optics (62 atoms, 72 k-points, 36-point k-mesh for the optics, 294 bands, k·p interpolation between the k-points, spin-polarised): 4.3 min on 16 vCPUs (AMD EPYC).", "r²SCAN+rVV10 single point with independent-particle optics (62 atoms, 72 k-points, 1 k-point for the optics, 81 empty bands, spin-polarised): 3.8 min on 16 vCPUs (AMD EPYC).", "Together these used 3.3 vCPU-hours."]}}